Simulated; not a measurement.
{"formula": "Zr3Co", "space_group": "Cmcm", "property": "electric field gradients and quadrupole couplings", "method": {"name": "r²SCAN", "program": "dft", "known_error": "In our tests on 74 crystals, none a known magnet or with a U, 83 quadrupole couplings lay typically 10% from the measured ones, but small ones can be far off, and in four salts with nearly degenerate d orbitals Fe's Mössbauer splittings were mostly 1.6 to 3 times too large."}, "notes": ["The gradients are for atoms at rest. Vzz is the tensor's principal value of largest size. A coupling is the size of eQVzz/h, for the isotope's tabulated quadrupole moment Q (Stone, IAEA, INDC(NDS)-0833, 2021). A site's number counts its element's sites in the structure's order.", "The gradients are those of the magnetic state, whose order, uneven filling of the orbitals or slight distortion can give a site a gradient or an asymmetry that the structure's symmetry forbids. Where it makes a site's atoms differ, the largest is given. An NQR line leaves out the hyperfine field of that order, which would split it.", "The remaining notes are on the crystal's structure and ground state.", "r²SCAN puts the magnetic metals Cr, Fe and Co too low in energy beside many of their compounds, so one that has been made can seem unstable, most of all where that element is among its competing phases.", "r²SCAN can give a metal moments that are too large, or that the real one lacks, and can choose the wrong order."], "caution": "Some of these results are doubtful; see the notes after them.", "values": {"sites": {"Zr1": {"Vzz_1e21_V_per_m2": -3.12, "asymmetry": 0.95, "isotope": "91Zr", "quadrupole_coupling_size_MHz": 13.3, "highest_NQR_line_MHz": 3.54}, "Zr2": {"Vzz_1e21_V_per_m2": -3.59, "asymmetry": 0.05, "isotope": "91Zr", "quadrupole_coupling_size_MHz": 15.3, "highest_NQR_line_MHz": 4.58}, "Co": {"Vzz_1e21_V_per_m2": 7.57, "asymmetry": 0.09, "Vzz_axis": "along a", "isotope": "59Co", "quadrupole_coupling_size_MHz": 76.9, "highest_NQR_line_MHz": 16.5}}}, "structure": {"cell": {"a": 3.201, "b": 10.822, "c": 9.206}, "sites": [["Zr", "4c", 0, 0.0831, 0.25], ["Zr", "8f", 0, 0.3666, 0.0557], ["Co", "4c", 0, 0.7746, 0.25]], "relaxed_in": "r²SCAN", "starting_structure": "a measured one from the Crystallography Open Database"}, "ground_state": {"method": "r²SCAN", "program": "dft", "energy_above_hull_meV_per_atom": 24, "magnetic_order": "antiferromagnetic"}, "notes_on_the_results": {"notes": ["By Löwdin's projections, Co's d orbitals hold 7.86 electrons, and dxy + dx²−y² − (dxz + dyz)/2 − dz² is +0.06, with z along the axis of Vzz. These counts move charge from anions to cations, so they compare only between sites with like neighbours, and to about 0.03 electron. A positive imbalance makes Vzz more positive, but uneven p orbitals, which aren't counted, often outweigh it.", "At Zr1 and Zr2, a coarser mesh of k-points may change the gradient by up to a quarter, or by 0.04 × 10²¹ V/m² where it is small.", "Where the asymmetry is near 1, Vzz's sign and axis say little.", "The remaining notes are on the crystal's structure and ground state.", "Learned potentials relaxed some other structures of this formula and put them higher, and DFT didn't calculate them, so one may still be lower."]}, "run_times": {"this_property": ["r²SCAN single point with electric field gradients, 4 runs (16 atoms, spin-polarised): from 35 s (288 k-points) to 72 s (560 k-points) on 16 vCPUs, summing to 3.6 min.", "r²SCAN single point, 2 runs (16 atoms, 320 k-points, spin-polarised): 73 s to 2.5 min each on 16 vCPUs.", "Together these used 2.0 vCPU-hours."]}}